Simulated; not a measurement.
{"series": "Crystals of M(C4H10O)Cl3 (C4H10O is CCOCC)", "what_changes": "the metal M, or the crystal's form", "about": "These values are gathered from the members' own records, and the series may have further members that aren't given here. A pair of members is compared in the methods that have both. The methods disagree on it if two put it in opposite orders, each by more than any stated margin, and it's otherwise too close to tell if one is within that margin. Signs are counted likewise. A percentage is null where the mean size is within the margin. Agreement between methods doesn't show that they're right.", "quantities": [{"quantity": "the static energy of sublimation, in kJ/mol", "methods_and_checks": ["Plane-wave PAW DFT in VASP 6.6.1, at 520 eV, without spin–orbit coupling. rev-vdW-DF2 relaxed the crystal, with its cell and in its starting symmetry unless a mode at Γ proved clearly unstable, and the free molecule. r²SCAN-D4, r²SCAN+rVV10 and, in all but the dearest crystals, PBE0-D4 are single points on those structures. The compound is taken to stay this crystal and to evaporate whole: melting, other crystal forms, the loss of a ligand and decomposition weren't calculated, so a value doesn't show that it can be sublimed. In a check against measurements, rev-vdW-DF2 met our marks for enthalpies and temperatures, but missed our mark for changes between like compounds. They're mostly halides, carbonyls, cyclopentadienyls and β-diketonates, with no amide or alkoxide. Some vibrations, single points and gases' shapes were redone after its first scores. On 69 measured crystals the enthalpy's mean error was 13% in rev-vdW-DF2, 13% in r²SCAN-D4, 19% in r²SCAN+rVV10 and 11% in PBE0-D4, with biases of +8%, +3%, +17% and +3%. Part of that is the measurements', as two of one compound differ by 13% on average, in the 39 that have several. In rev-vdW-DF2 the change between 92 like pairs was off by 14 kJ/mol (81% of its mean size), with the right sign in 40 of the 53 changes of 10 kJ/mol or more. On 29, the kelvins at which a measured pressure is reached were off by 8%, 12%, 8% and 12%, in that order of methods, and the pressures by a mean 1.0, 1.6, 1.0 and 1.7 powers of ten. For the 16 metal-organics, hypothetical packings included, log10 of the calculated pressure over the measured one averaged +1.2, +1.9, +0.1 and +2.4, and 9 M(acac)3's entropies of sublimation were 12 to 20% too high, which r²SCAN+rVV10's high enthalpies offset. Hypothetical packings were off by 24% in 25 enthalpies and 15% in 6 temperatures, in rev-vdW-DF2. The worst temperature, ZrBr4's, was off by -44%."], "members": [{"member": "Al(C4H10O)Cl3 in P2_1/c, COD 2202575", "rev-vdW-DF2": 99.0, "r²SCAN-D4": 90.3, "r²SCAN+rVV10": 99.4, "PBE0-D4": 91.1}, {"member": "Ga(C4H10O)Cl3 in P2_1/c, hypothetical, packed as its analogue in COD 2202575", "rev-vdW-DF2": 91.5, "r²SCAN-D4": 86.5, "r²SCAN+rVV10": 94.2, "PBE0-D4": 89.5}], "agreement": {"margin": 2.0, "all methods": {"on_each_member's_sign": {"agree": 2, "disagree": 0}, "on_each_pair's_order": {"agree": 0, "disagree": 0, "too_close_to_tell": 1}}, "r²SCAN-D4 against rev-vdW-DF2": {"on_each_member's_sign": {"agree": 2, "disagree": 0}, "on_each_pair's_order": {"agree": 1, "disagree": 0}, "mean_difference": -6.85, "mean_absolute_difference_as_percent_of_the_mean_size": 7.2, "mean_absolute_difference_in_changes_between_members_as_percent_of_their_mean_size": 49.3}, "r²SCAN+rVV10 against rev-vdW-DF2": {"on_each_member's_sign": {"agree": 2, "disagree": 0}, "on_each_pair's_order": {"agree": 1, "disagree": 0}, "mean_difference": 1.55, "mean_absolute_difference_as_percent_of_the_mean_size": 1.6, "mean_absolute_difference_in_changes_between_members_as_percent_of_their_mean_size": 30.7}, "PBE0-D4 against rev-vdW-DF2": {"on_each_member's_sign": {"agree": 2, "disagree": 0}, "on_each_pair's_order": {"agree": 0, "disagree": 0, "too_close_to_tell": 1}, "mean_difference": -4.95, "mean_absolute_difference_as_percent_of_the_mean_size": 5.2, "mean_absolute_difference_in_changes_between_members_as_percent_of_their_mean_size": 78.7}}}, {"quantity": "the temperature at which the crystal's vapour pressure is 133 Pa, in K", "methods_and_checks": ["Plane-wave PAW DFT in VASP 6.6.1, at 520 eV, without spin–orbit coupling. rev-vdW-DF2 relaxed the crystal, with its cell and in its starting symmetry unless a mode at Γ proved clearly unstable, and the free molecule. r²SCAN-D4, r²SCAN+rVV10 and, in all but the dearest crystals, PBE0-D4 are single points on those structures. The compound is taken to stay this crystal and to evaporate whole: melting, other crystal forms, the loss of a ligand and decomposition weren't calculated, so a value doesn't show that it can be sublimed. Every method shares rev-vdW-DF2's harmonic vibrations. The crystal has no thermal expansion or disorder, which overstates the entropy of sublimation and the pressure. The gas is ideal, with one conformer and any mirror image. Above its melting point the real pressure is the liquid's, which is lower. In a check against measurements, rev-vdW-DF2 met our marks for enthalpies and temperatures, but missed our mark for changes between like compounds. They're mostly halides, carbonyls, cyclopentadienyls and β-diketonates, with no amide or alkoxide. Some vibrations, single points and gases' shapes were redone after its first scores. On 69 measured crystals the enthalpy's mean error was 13% in rev-vdW-DF2, 13% in r²SCAN-D4, 19% in r²SCAN+rVV10 and 11% in PBE0-D4, with biases of +8%, +3%, +17% and +3%. Part of that is the measurements', as two of one compound differ by 13% on average, in the 39 that have several. In rev-vdW-DF2 the change between 92 like pairs was off by 14 kJ/mol (81% of its mean size), with the right sign in 40 of the 53 changes of 10 kJ/mol or more. On 29, the kelvins at which a measured pressure is reached were off by 8%, 12%, 8% and 12%, in that order of methods, and the pressures by a mean 1.0, 1.6, 1.0 and 1.7 powers of ten. For the 16 metal-organics, hypothetical packings included, log10 of the calculated pressure over the measured one averaged +1.2, +1.9, +0.1 and +2.4, and 9 M(acac)3's entropies of sublimation were 12 to 20% too high, which r²SCAN+rVV10's high enthalpies offset. Hypothetical packings were off by 24% in 25 enthalpies and 15% in 6 temperatures, in rev-vdW-DF2. The worst temperature, ZrBr4's, was off by -44%."], "members": [{"member": "Al(C4H10O)Cl3 in P2_1/c, COD 2202575", "rev-vdW-DF2": 371.0, "r²SCAN-D4": 336.0, "r²SCAN+rVV10": 372.0, "PBE0-D4": 339.0}, {"member": "Ga(C4H10O)Cl3 in P2_1/c, hypothetical, packed as its analogue in COD 2202575", "rev-vdW-DF2": 341.0, "r²SCAN-D4": 321.0, "r²SCAN+rVV10": 351.0, "PBE0-D4": 333.0}], "agreement": {"margin": 5.0, "all methods": {"on_each_member's_sign": {"agree": 2, "disagree": 0}, "on_each_pair's_order": {"agree": 1, "disagree": 0}}, "r²SCAN-D4 against rev-vdW-DF2": {"on_each_member's_sign": {"agree": 2, "disagree": 0}, "on_each_pair's_order": {"agree": 1, "disagree": 0}, "mean_difference": -27.5, "mean_absolute_difference_as_percent_of_the_mean_size": 7.7, "mean_absolute_difference_in_changes_between_members_as_percent_of_their_mean_size": 50.0}, "r²SCAN+rVV10 against rev-vdW-DF2": {"on_each_member's_sign": {"agree": 2, "disagree": 0}, "on_each_pair's_order": {"agree": 1, "disagree": 0}, "mean_difference": 5.5, "mean_absolute_difference_as_percent_of_the_mean_size": 1.5, "mean_absolute_difference_in_changes_between_members_as_percent_of_their_mean_size": 30.0}, "PBE0-D4 against rev-vdW-DF2": {"on_each_member's_sign": {"agree": 2, "disagree": 0}, "on_each_pair's_order": {"agree": 1, "disagree": 0}, "mean_difference": -20.0, "mean_absolute_difference_as_percent_of_the_mean_size": 5.6, "mean_absolute_difference_in_changes_between_members_as_percent_of_their_mean_size": 80.0}}}]}